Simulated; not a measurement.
{"material": "amorphous SiO₂/largely crystalline HfO₂ with an oxide layer of 75% Ga and 25% La", "family": "dipole layers between amorphous silica and largely crystalline hafnia", "design": {"dopant": "Ga", "codopant": "La", "share": 25}, "added_cations_1e14_per_cm2": {"Ga": 5.44, "La": 1.81}, "method": "Learned potentials made this structure. NEP89 quenched the two films, and PET-MAD relaxed them, and then, with every mass set to 25 u, melted the middle of the stack at 5000 K, held it at 3200 K for 4.5 ps, cooled it to 1400 K in 9 ps and then to 100 K, and relaxed it. r²SCAN at 500 eV (PAW, Γ point, dipole correction) then relaxed it for up to 12 steps, towards 0.12 eV/Å. Atoms tagged 0 stayed where the potentials put them, and those tagged 2 moved as one body. The undoped stacks' and crystalline oxides' values were calculated beforehand in the DFT code, with the same PAW files. A threshold shift is the vacuum step of a blank, which is the same stack with a layer of HfO₂, less this stack's.", "check_against_measurements": "This method missed its check: for six elements, differences between mean shifts were 0.32 V off, where 0.25 was allowed and predicting no change gives 0.44. That supports a large change's direction, and not its size. The other quantities are unchecked. No measured shift was compared for Ga.", "limits": "There is no silicon channel, gate metal or fixed charge, and the layer was put at the interface by hand. The potentials have no explicit long-range electrostatics. PET-MAD's energies favour large dipoles more than r²SCAN's do, so it probably exaggerates differences between layers. The slab's free faces can set its gap. The melt's height is fixed by an assumed volume for each oxide, which the added thickness mostly repeats.", "note": "This is one small glass. Its step scatters from glass to glass by 0.6 to 1.2 V, depending on the layer, so only the mean of many is a prediction. A state's shares are as the DFT code divides it among the atoms, and another division would give other shares.", "zero_of_the_shifts": "The blank only adds HfO₂ to HfO₂, which should shift nothing, yet its vacuum step lies 0.26 ± 0.05 V from that of the stack with no layer, for an unknown cause. So the zero of these shifts is unsure by about that much, and those from the blank were mostly more negative than the measured ones. This layer's mean shift is negative from the blank and positive from the stack with no layer, so the calculation doesn't show which way it moves a threshold.", "threshold_shift_of_all_cells_V": {"mean": -0.151, "standard_error": 0.07, "cells": 128, "mean_from_the_stack_with_no_layer": 0.114}, "r2SCAN": {"vacuum_step_hafnia_less_silica_eV": -0.02, "slab_gap_eV": 3.161, "highest_filled_state_shares": {"O": 0.95, "Si": 0.0, "Hf": 0.05, "La": 0.0, "Ga": 0.0}, "lowest_empty_state_shares": {"O": 0.59, "Si": 0.05, "Hf": 0.11, "La": 0.05, "Ga": 0.2}, "threshold_shift_V": -1.66, "largest_force_left_eV_per_angstrom": 0.116, "dopants": {"Ga": {"effective_coordination_number": 4.37, "oxygen_bond_angstrom": 1.883, "share_of_its_oxygens_on_Si": 0.27, "share_of_its_oxygens_on_Hf": 0.77}, "La": {"effective_coordination_number": 5.0, "oxygen_bond_angstrom": 2.422, "share_of_its_oxygens_on_Si": 0.64, "share_of_its_oxygens_on_Hf": 0.55}}, "Si_O_Si_bridges": 39, "oxygens_on_one_Si": 18, "O_O_bonds": 0}, "structure_from_the_learned_potentials": {"cell_angstrom": [10.5, 10.5, 29.0], "elements": "O O Si O O Si O Si Si O O O Si O O O O O O O O O O Si O O O O O Si Si O Si Si O O O O Si O O O O Si Si O Si Si Si O O Si Si O Si O O O Si O O O Si O Si O O Si O O O Si O O Hf O O O Hf O Hf O O O O O O Hf O O Hf O O O O O Hf O Hf O Hf O Hf O Hf Hf O Hf Hf Hf O Hf O O Hf O O Hf O Hf O Hf O O O O O O O O Hf Hf O Hf O O O O Hf O Hf O O O O La Ga O O O Ga O O O O O Ga La O Ga O O Ga Ga", "tags": "10111001000001111011110001100110010111100010001010000010110100100001101012122121121112211211112112221122221222212121212211221221111211122221121211111111111111111111", "positions_angstrom": [[6.665, 6.718, 11.049], [4.267, 9.809, 8.818], [4.884, 1.303, 11.049], [9.36, 1.09, 16.127], [4.607, 2.649, 11.981], [1.011, 0.326, 6.77], [6.202, 9.382, 6.897], [0.196, 1.856, 15.726], [4.406, 6.244, 7.239], [1.91, 1.123, 5.669], [3.037, 5.492, 7.63], [6.726, 3.792, 5.209], [10.164, 8.204, 6.658], [1.138, 6.464, 9.954], [10.48, 2.576, 14.283], [2.772, 8.984, 15.235], [0.373, 4.533, 11.658], [7.624, 4.59, 7.628], [2.105, 9.822, 10.471], [8.53, 10.076, 13.68], [2.016, 6.41, 14.106], [6.388, 1.415, 10.421], [8.337, 10.475, 7.888], [10.288, 6.881, 9.199], [7.386, 8.302, 8.936], [1.922, 4.032, 9.428], [7.808, 8.987, 11.604], [5.408, 3.419, 7.491], [9.9, 5.67, 8.193], [1.543, 9.514, 11.915], [9.188, 9.106, 12.552], [10.489, 1.35, 7.476], [3.357, 1.663, 6.196], [1.546, 5.052, 10.658], [8.288, 2.269, 6.556], [0.2, 7.586, 15.889], [4.356, 7.088, 12.906], [2.8, 5.489, 11.65], [7.679, 7.741, 10.424], [9.252, 4.658, 5.706], [2.946, 2.609, 7.476], [0.332, 9.541, 6.044], [8.191, 3.962, 16.165], [2.288, 4.052, 7.805], [7.985, 3.82, 6.237], [8.599, 2.178, 9.192], [7.583, 2.534, 10.379], [4.647, 9.438, 7.276], [2.904, 0.01, 9.287], [0.233, 6.815, 6.022], [1.908, 10.267, 7.994], [6.268, 4.406, 8.48], [8.918, 1.454, 7.794], [4.84, 5.424, 5.873], [2.821, 6.78, 12.723], [10.433, 8.205, 8.272], [3.614, 1.308, 10.021], [6.651, 3.894, 9.978], [7.622, 9.087, 7.551], [9.189, 7.144, 10.355], [4.16, 0.255, 6.423], [5.475, 5.844, 8.448], [2.526, 10.466, 14.672], [4.175, 7.852, 7.029], [10.364, 5.351, 6.661], [8.543, 8.26, 6.498], [1.026, 4.237, 6.804], [6.323, 7.454, 16.062], [1.857, 7.972, 12.186], [4.233, 2.712, 5.279], [5.03, 0.031, 12.09], [5.255, 3.833, 5.894], [5.382, 2.409, 18.466], [6.604, 0.731, 23.73], [9.595, 3.801, 13.018], [6.607, 4.231, 23.74], [1.352, 0.729, 23.731], [0.441, 7.725, 20.054], [2.648, 9.472, 23.362], [2.191, 8.582, 18.065], [2.155, 7.523, 16.44], [9.374, 2.479, 21.971], [2.354, 3.63, 18.983], [3.099, 6.232, 19.164], [9.922, 5.209, 14.632], [9.045, 7.731, 23.783], [6.652, 5.978, 21.779], [1.228, 5.934, 19.652], [10.209, 9.817, 18.136], [6.649, 9.481, 21.773], [5.002, 6.019, 19.191], [2.216, 1.084, 19.314], [4.918, 0.603, 20.168], [4.887, 4.237, 20.174], [6.653, 2.488, 21.777], [5.678, 6.254, 15.188], [9.276, 5.613, 16.68], [1.4, 5.975, 21.779], [2.651, 2.475, 23.364], [6.604, 7.732, 23.732], [1.221, 9.608, 19.453], [8.422, 5.06, 18.366], [7.9, 9.478, 23.357], [4.12, 9.474, 21.971], [10.486, 0.729, 22.257], [7.901, 2.477, 23.361], [7.459, 9.98, 18.49], [7.901, 5.978, 23.364], [2.649, 5.973, 23.366], [10.486, 7.728, 22.258], [3.794, 7.725, 23.789], [6.515, 9.975, 13.381], [3.799, 4.223, 23.791], [10.36, 0.72, 20.154], [5.235, 7.725, 22.261], [0.688, 2.842, 17.007], [4.123, 5.976, 21.978], [0.581, 2.499, 19.249], [1.352, 7.725, 23.734], [10.489, 4.228, 22.261], [8.888, 2.27, 18.712], [5.614, 9.535, 19.04], [9.045, 0.726, 23.782], [9.372, 9.479, 21.965], [0.741, 5.608, 17.599], [3.793, 0.72, 23.784], [1.403, 2.485, 21.778], [5.247, 3.68, 14.567], [0.141, 4.25, 20.122], [5.604, 7.716, 17.508], [7.329, 3.443, 17.955], [5.24, 4.228, 22.265], [5.318, 7.802, 20.079], [3.911, 2.395, 19.799], [3.115, 5.7, 16.465], [4.125, 2.478, 21.977], [1.399, 9.476, 21.775], [9.048, 4.226, 23.785], [5.234, 0.726, 22.259], [6.645, 2.101, 16.377], [4.777, 1.581, 16.741], [1.356, 4.228, 23.739], [4.589, 10.345, 17.554], [9.373, 5.978, 21.975], [3.546, 3.175, 16.49], [5.704, 5.3, 12.453], [2.128, 4.193, 17.176], [9.537, 7.716, 13.24], [6.514, 1.382, 13.893], [1.396, 0.733, 15.534], [0.226, 6.754, 14.166], [5.732, 4.886, 17.613], [10.441, 9.767, 11.814], [7.952, 7.139, 16.339], [8.508, 2.712, 11.655], [2.136, 10.454, 13.095], [4.772, 2.099, 13.682], [8.988, 9.397, 16.14], [7.658, 4.23, 13.487], [7.144, 3.087, 14.845], [6.435, 8.846, 15.076], [3.92, 0.876, 14.787], [8.906, 0.439, 18.949], [4.72, 4.848, 16.023]]}, "structure_after_r2SCAN": {"cell_angstrom": [10.5, 10.5, 29.0], "elements": "O O Si O O Si O Si Si O O O Si O O O O O O O O O O Si O O O O O Si Si O Si Si O O O O Si O O O O Si Si O Si Si Si O O Si Si O Si O O O Si O O O Si O Si O O Si O O O Si O O Hf O O O Hf O Hf O O O O O O Hf O O Hf O O O O O Hf O Hf O Hf O Hf O Hf Hf O Hf Hf Hf O Hf O O Hf O O Hf O Hf O Hf O O O O O O O O Hf Hf O Hf O O O O Hf O Hf O O O O La Ga O O O Ga O O O O O Ga La O Ga O O Ga Ga", "tags": "10111001000001111011110001100110010111100010001010000010110100100001101012122121121112211211112112221122221222212121212211221221111211122221121211111111111111111111", "positions_angstrom": [[6.644, 6.614, 11.009], [4.267, 9.809, 8.818], [4.809, 1.316, 10.958], [9.085, 1.076, 15.933], [4.533, 2.647, 11.895], [1.011, 0.326, 6.77], [6.202, 9.382, 6.897], [-0.04, 1.818, 15.631], [4.406, 6.244, 7.239], [1.91, 1.123, 5.669], [3.037, 5.492, 7.63], [6.726, 3.792, 5.209], [10.164, 8.204, 6.658], [1.136, 6.451, 9.936], [10.358, 2.58, 14.193], [2.537, 8.95, 15.176], [0.253, 4.5, 11.577], [7.624, 4.59, 7.628], [2.066, 9.808, 10.458], [8.317, 10.096, 13.566], [1.844, 6.39, 14.05], [6.313, 1.396, 10.324], [8.337, 10.475, 7.888], [10.288, 6.881, 9.199], [7.386, 8.302, 8.936], [1.91, 4.02, 9.421], [7.667, 8.943, 11.524], [5.408, 3.419, 7.491], [9.9, 5.67, 8.193], [1.373, 9.5, 11.848], [9.028, 9.132, 12.471], [10.489, 1.35, 7.476], [3.357, 1.663, 6.196], [1.477, 5.02, 10.648], [8.288, 2.269, 6.556], [-0.018, 7.603, 15.804], [4.192, 7.184, 12.82], [2.697, 5.461, 11.674], [7.632, 7.672, 10.398], [9.252, 4.658, 5.706], [2.946, 2.609, 7.476], [0.332, 9.541, 6.044], [7.937, 3.928, 16.062], [2.288, 4.052, 7.805], [7.985, 3.82, 6.237], [8.599, 2.178, 9.192], [7.53, 2.49, 10.353], [4.647, 9.438, 7.276], [2.883, -0.012, 9.285], [0.233, 6.815, 6.022], [1.908, 10.267, 7.994], [6.268, 4.406, 8.48], [8.918, 1.454, 7.794], [4.84, 5.424, 5.873], [2.664, 6.804, 12.693], [10.433, 8.205, 8.272], [3.536, 1.337, 9.937], [6.642, 3.87, 9.961], [7.622, 9.087, 7.551], [9.164, 7.118, 10.337], [4.16, 0.255, 6.423], [5.475, 5.844, 8.448], [2.292, 10.432, 14.624], [4.175, 7.852, 7.029], [10.364, 5.351, 6.661], [8.543, 8.26, 6.498], [1.026, 4.237, 6.804], [6.027, 7.407, 15.931], [1.653, 7.956, 12.145], [4.233, 2.712, 5.279], [4.875, 0.011, 11.951], [5.255, 3.833, 5.894], [5.089, 2.374, 18.364], [6.11, 0.701, 23.578], [9.453, 3.789, 12.959], [6.113, 4.2, 23.588], [0.859, 0.699, 23.578], [0.001, 7.7, 19.894], [2.154, 9.441, 23.209], [1.881, 8.59, 18.001], [1.923, 7.497, 16.409], [8.88, 2.448, 21.819], [1.997, 3.586, 18.876], [2.688, 6.208, 19.014], [9.681, 5.225, 14.498], [8.551, 7.7, 23.63], [6.158, 5.947, 21.626], [0.814, 5.922, 19.52], [9.869, 9.808, 17.984], [6.155, 9.45, 21.621], [4.599, 5.994, 19.051], [1.837, 1.043, 19.241], [4.514, 0.554, 20.02], [4.461, 4.219, 20.021], [6.159, 2.457, 21.624], [5.419, 6.175, 15.061], [8.973, 5.584, 16.562], [0.907, 5.945, 21.626], [2.157, 2.444, 23.212], [6.111, 7.702, 23.579], [0.842, 9.586, 19.355], [8.121, 5.061, 18.24], [7.406, 9.447, 23.204], [3.627, 9.443, 21.819], [9.993, 0.698, 22.104], [7.407, 2.446, 23.208], [7.101, 9.949, 18.36], [7.407, 5.947, 23.211], [2.155, 5.942, 23.214], [9.992, 7.697, 22.105], [3.3, 7.694, 23.636], [6.308, 9.919, 13.262], [3.305, 4.193, 23.638], [9.952, 0.671, 20.019], [4.741, 7.695, 22.108], [0.393, 2.803, 16.91], [3.629, 5.945, 21.825], [0.226, 2.468, 19.176], [0.858, 7.694, 23.581], [9.996, 4.198, 22.109], [8.569, 2.244, 18.575], [5.262, 9.503, 18.932], [8.551, 0.695, 23.629], [8.878, 9.449, 21.813], [0.43, 5.576, 17.448], [3.299, 0.689, 23.632], [0.909, 2.454, 21.625], [5.031, 3.622, 14.485], [-0.264, 4.231, 19.972], [5.246, 7.67, 17.339], [7.029, 3.435, 17.849], [4.746, 4.197, 22.112], [4.855, 7.779, 19.928], [3.557, 2.364, 19.651], [2.853, 5.651, 16.393], [3.631, 2.447, 21.825], [0.905, 9.445, 21.622], [8.554, 4.196, 23.632], [4.74, 0.695, 22.106], [6.412, 2.056, 16.298], [4.537, 1.551, 16.636], [0.862, 4.197, 23.586], [4.285, 10.319, 17.414], [8.879, 5.947, 21.822], [3.266, 3.13, 16.39], [5.54, 5.328, 12.495], [1.832, 4.147, 17.075], [9.379, 7.769, 13.205], [6.277, 1.309, 13.819], [1.148, 0.678, 15.483], [0.054, 6.756, 14.102], [5.438, 4.854, 17.516], [10.273, 9.761, 11.679], [7.65, 7.111, 16.219], [8.428, 2.588, 11.652], [1.898, 10.442, 13.047], [4.547, 2.061, 13.594], [8.739, 9.357, 16.004], [7.473, 4.132, 13.394], [6.944, 2.987, 14.748], [6.174, 8.78, 14.924], [3.674, 0.857, 14.69], [8.546, 0.413, 18.785], [4.437, 4.775, 15.934]]}, "run_times": ["melt and quench of 2 cells with the learned potential PET-MAD, 64 runs (164 atoms): 2,254 to 5,695 s each on 4 vCPUs (AMD EPYC, Intel Xeon).", "r²SCAN relaxation, 128 runs (164 atoms): 129 to 1,368 s each on 16 vCPUs (AMD EPYC, Intel Xeon).", "HSE06 single point, 4 runs (164 atoms): 398 to 776 s each on 16 vCPUs (AMD EPYC)."]}